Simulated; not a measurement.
{"title": "H₂O breaking the last Si–O back bond of (*O)Si(OH)₃, with a neighbouring group of the surface as the proton's relay, on α-cristobalite SiO₂(101) with 4.9 single silanols per nm² (after 2 H₂O)", "sort": "cleavage of the last back bond", "process": "chemical etching, by neutral molecules or atoms in a vacuum, with no ions, light or solvent", "equation": "(*O)Si(OH)₃ + H₂O(g) → *OH + Si(OH)₄(g)", "notation": "A star marks an atom that is bound to the rest of the solid, a dot a dangling bond, and (g) one molecule or atom in the gas.", "surface": "α-cristobalite SiO₂(101) with 4.9 single silanols per nm². The surface had already been through (*O)₃Si(OH) + H₂O(g) → (*O)₂Si(OH)₂ + *OH. Then came (*O)₂Si(OH)₂ + H₂O(g) → (*O)Si(OH)₃ + *OH. Each earlier step gave the lowest such product that a search found, whatever its barrier.", "molecules": ["H₂O, water"], "series": [{"series": "A molecule breaks one of a surface atom's bonds (the etchant: H₂O; the surface: α-cristobalite SiO₂(101) with 4.9 single silanols per nm²; the site: 1; the bond: to *O (a back bond); the atom's end groups: (OH)₃; the atom's bonds to the solid: 1; the earlier steps: 2 × H₂O)", "what_changes": "the proton's relay", "here": "a group of the surface"}, {"series": "A molecule breaks one of a surface atom's bonds (the etchant: H₂O; the proton's relay: a group of the surface; the atom's end groups: (OH)₃; the atom's bonds to the solid: 1; the earlier steps: 2 × H₂O; the kind of bond: one to the solid)", "what_changes": "the surface and its site", "here": "α-cristobalite SiO₂(101) with 4.9 single silanols per nm²; site 1; (*O)Si(OH)₃; bond to *O (a back bond)"}, {"series": "A molecule breaks one of a surface atom's bonds (the etchant: H₂O; the proton's relay: a group of the surface; the surface: α-cristobalite SiO₂(101) with 4.9 single silanols per nm²; the site: 1; the atom's end groups at first: (OH); the kind of bond: one to the solid; the earlier steps' gas: H₂O)", "what_changes": "the number of earlier steps on that atom", "here": "2, (*O)Si(OH)₃, bond to *O (a back bond)"}], "method": {"slab": "The slab was cut from the bulk crystal, with two sheets of tetrahedra. Its lowest layers are held at the bulk's places, and their cut bonds are capped with H. Its top was annealed with the learned potential PET-MAD-S 1.6, and r²SCAN+rVV10 then chose among several forms. For this record DFT relaxed all but the 40 held atoms of the slab's 118 (Si₃₂H₂₀O₆₆), in a periodic cell of 12.86 by 12.86 Å at 99° (1.63 nm²) that is 25 Å high. The cell's sides and the held atoms' places were set beforehand, with our DFT code, another plane-wave PAW code.", "dft": "Plane-wave PAW DFT in VASP 6.6.1, with a cutoff of 500 eV, the Γ point alone, Gaussian smearing of 0.01 eV and a dipole correction. Each gas is one molecule in a box, at the same cutoff. The PAW datasets are VASP's H_GW, O_GW_new and Si, whose projectors are applied in real space on slabs. Structures were converged on r²SCAN+rVV10's own forces, to 0.03 eV/Å unless a doubt says otherwise, by our optimiser, in which a learned potential only chooses the next point. Each energy is then a single point from a fresh start, with its total moment held at a whole number. Where a closed shell on a slab had orbitals that polarise easily, or a narrow gap, a start with opposed moments was tried too, and a triplet if that won, if the gap was narrow or, in r²SCAN+rVV10, if one atom had filled and empty levels close together. A molecule with a small gap was tried at other total moments. Other methods began from r²SCAN+rVV10's moments, and on a slab kept an open shell's total. The lowest state is given, and that search can miss a lower one. The values in HSE06-D3(BJ), rev-vdW-DF2 and RPBE are such single points on r²SCAN+rVV10's structures, and not those methods' own minima or saddles. RPBE has no dispersion term, so can put a state that dispersion binds, as it does a large adsorbed molecule, far too high. Short launches in RPBE start each run, seed its spins, and print the charges of r²SCAN+rVV10's orbitals, which they then hold still. Their energies and forces, of which VASP can warn, aren't used. HSE06's exact exchange is on VASP's coarser grid (PRECFOCK = Fast), which by an estimate puts about 1% of such cases off by 0.02 to 0.05 eV, or over 10% of a small value.", "search": "Paths were searched with the potential PET-MAD (PET-MAD-S 1.6, learned from r²SCAN without spin), with D3(BJ) added. From 3 choices of reacting atoms it relaxed 177 poses with the bonds half made, tried to climb from 26 of them to saddles, and drove the bonds from 16 other starts, and found 36 paths, repeats included. 8 of the lowest paths were then tried in DFT. The record gives one that runs downhill from the gas if there is one, and otherwise the lowest, preferring those without side reactions. Each saddle has a negative curvature in DFT, and was followed down on both sides. A lower path, or another reaction altogether, may exist. Any barrier between the gas and the path's start wasn't searched for in DFT. Beside those counts, a second search from 38 new starts, with another learned potential, offered DFT two further paths. The path that is given came from it. The lowest product was also sought by a second search, from new starts. Products were only sought at the bonds that have a relay nearby.", "clusters": "A value “on a cluster” is the slab's in HSE06-D3(BJ), plus the named method's less HSE06-D3(BJ)'s on H12O6Si3, which is cut from each structure around the reacting atoms, with H on its 6 cut bonds. A gas is its own cluster. Those runs are PySCF's, all-electron and scalar-relativistic (X2C), with density fitting and no counterpoise correction. The functionals are in x2c-TZVPPall with added diffuse functions, and the VV10 and rVV10 terms are evaluated on densities that were converged without them. CCSD(T) is on restricted Hartree–Fock orbitals in x2c-TZVPPall, with a frozen core, and without the empty natural orbitals that MP2 and HSE06 hardly fill. MP2 adds those orbitals and the step to x2c-QZVPPall with diffuse functions, without extrapolating. Whatever the cluster leaves out, such as most of a molecule's binding by dispersion, stays the hybrid's. As a test of the cut, the change from r²SCAN+rVV10 to HSE06-D3(BJ) in the barrier differs by 0.01 eV between cluster and slab, or 1% of that value. In six steps of deposition, ωB97M-V's values on a cluster lay a mean 0.07 eV (6%) from its values on the whole slab in our DFT code, mostly binding more, and 0.19 eV (25%) for one adsorption.", "zero_point_terms": "They are harmonic, from the vibrations of 15 atoms at and around the reacting bonds, with all the others held. DFT's are from central differences of 0.03 Å, which soften the turning of an X–H, so that a free H₂'s or HF's reads up to about 200i cm⁻¹. "}, "known_errors": ["Where 17 saddles from the same search were set against experiments, mostly for small molecules on silicon and metals, r²SCAN+rVV10's energy from the gas was off by 0.38 eV on average (70% of their mean size), and too low in 16. Against seven measured activation energies of eliminations from silanes, halodisilanes and germanes in the gas, r²SCAN+rVV10 with zero-point terms was off by 0.18 eV on average (8%), and missed our mark on the changes between like reactions (0.28 eV off, or about 100% of their mean size). On those molecules ωB97M-V (7%) and CCSD(T) (5%) met our marks. The highest step of one atom's removal didn't predict the measured activation energies of eight whole etches of Si and SiO₂, and missed our mark. Three of those, all by halogens or their atoms, had a stage for which no path to a stable product was found, and the other five were off by 0.8 eV on average (about 80%). These checks, and any counts of repeated searches, are from calculations in our DFT code, another code. The quickest 26 of 28 steps that were searched afresh in both codes had the same sort of outcome, though in one a search found only a part of the path. Their r²SCAN+rVV10 barriers and other energies differed by a mean 0.018 eV (under 2%), and by at most 0.05 eV but for two reaction energies (0.13 and 0.28 eV), whose searches probably found different products. The other 2 weren't compared.", "In a random 44 steps with a whole barrier, a harder search from another seed moved that by a mean 0.04 eV (3%), and lowered no highest saddle by over 0.05 eV, but in two it found only a barrier 0.3 or 0.5 eV (5 or 48%) higher. Of eight with a partial or stray path, it lowered one by 1.05 eV (75% of those barriers' mean). Of 11 with no barrier, it gave a saddle in one. ", "Energies are electronic ones, extrapolated to no smearing, with no zero-point, thermal or entropy terms and no spin–orbit coupling. They hold for this slab and coverage, and the slab's size wasn't varied for this case.", "A surface that earlier steps prepared may not be in its lowest form. "], "reacting_bonds": {"mechanism_searched": "The reacting Si atom gains OH, and the O atom from which it parts gains H. The proton goes by way of a neighbouring group of the surface, which takes it and gives up one of its own.", "site_and_mechanism": "by a relay", "bonds_to_form": ["Si81–O119", "O85–H120", "O78–H117"], "bonds_to_break": ["O119–H120", "O85–H117", "Si81–O78"]}, "outcome": "One saddle was found on the path.", "values": [{"quantity": "barrier", "definition": "The energy of the saddle less that of the adsorbed complex. The path itself starts 0.16 eV above the latter, and no barrier between those two was calculated.", "eV": {"r²SCAN+rVV10": 1.59, "CCSD(T) on a cluster": 1.8, "HSE06-D3(BJ)": 1.73, "rev-vdW-DF2": 1.51, "RPBE": 1.79, "ωB97M-V on a cluster": 1.72}, "agreement": "The slab's 3 methods with dispersion span 0.22 eV, or 14% of r²SCAN+rVV10's value.", "zero_point_term_to_add_eV": {"r²SCAN+rVV10": -0.08}}, {"quantity": "saddle's energy from the gas", "definition": "The energy of the saddle less that of the reactants apart. It's negative where the saddle lies below the gas's level.", "eV": {"r²SCAN+rVV10": 0.84, "CCSD(T) on a cluster": 1.15, "HSE06-D3(BJ)": 1.02, "rev-vdW-DF2": 0.8, "RPBE": 1.44, "ωB97M-V on a cluster": 1.06}, "agreement": "The slab's 3 methods with dispersion agree on the sign, and span 0.22 eV, or 26% of r²SCAN+rVV10's value. RPBE, without dispersion, has the same sign as r²SCAN+rVV10.", "zero_point_term_to_add_eV": {"r²SCAN+rVV10": 0.04}}, {"quantity": "reverse barrier", "definition": "The energy of the saddle less that of the path's end.", "eV": {"r²SCAN+rVV10": 1.3, "CCSD(T) on a cluster": 1.5, "HSE06-D3(BJ)": 1.4, "rev-vdW-DF2": 1.24, "RPBE": 1.77, "ωB97M-V on a cluster": 1.45}, "agreement": "The slab's 3 methods with dispersion span 0.16 eV, or 12% of r²SCAN+rVV10's value.", "zero_point_term_to_add_eV": {"r²SCAN+rVV10": -0.04}}, {"quantity": "adsorption energy", "definition": "The energy of the adsorbed complex less that of the reactants apart. It's negative where the gas binds, before it reacts. Only places near the reacting sites were searched.", "eV": {"r²SCAN+rVV10": -0.75, "CCSD(T) on a cluster": -0.65, "HSE06-D3(BJ)": -0.71, "rev-vdW-DF2": -0.71, "RPBE": -0.34, "ωB97M-V on a cluster": -0.66}, "agreement": "The slab's 3 methods with dispersion agree on the sign, and span 0.04 eV, or 5% of r²SCAN+rVV10's value. RPBE, without dispersion, has the same sign as r²SCAN+rVV10.", "zero_point_term_to_add_eV": {"r²SCAN+rVV10": 0.12}}, {"quantity": "reaction energy", "definition": "The energy of the products apart less that of the reactants apart. It's negative where the step releases energy. The surface after was relaxed from this path's end, and may not be in its lowest form.", "eV": {"r²SCAN+rVV10": 0.8, "CCSD(T) on a cluster": 0.84, "HSE06-D3(BJ)": 0.83, "rev-vdW-DF2": 0.71, "RPBE": -0.08, "ωB97M-V on a cluster": 0.83}, "agreement": "The slab's 3 methods with dispersion agree on the sign, and span 0.12 eV, or 15% of r²SCAN+rVV10's value. RPBE, without dispersion, has the opposite sign to r²SCAN+rVV10.", "zero_point_term_to_add_eV": {"r²SCAN+rVV10": -0.03}}, {"quantity": "reaction energy to the lowest product found", "definition": "The same equation's energy, to the lowest product of a separate search over sites and conformers, which a learned potential proposed and DFT relaxed. No path to that product was calculated. This case's series take this value. Its route or site: by a relay. In it O78 is bonded to H110 and Si54; O106 is bonded to H120 and Si82; H110 is bonded to O78; H120 is bonded to O106.", "eV": {"r²SCAN+rVV10": 0.68, "HSE06-D3(BJ)": 0.7, "rev-vdW-DF2": 0.61, "RPBE": -0.15}, "agreement": "The slab's 3 methods with dispersion agree on the sign, and span 0.09 eV, or 13% of r²SCAN+rVV10's value. RPBE, without dispersion, has the opposite sign to r²SCAN+rVV10."}, {"quantity": "reaction energy before anything leaves", "definition": "The energy of the path's end less that of the reactants apart.", "eV": {"r²SCAN+rVV10": -0.46, "CCSD(T) on a cluster": -0.35, "HSE06-D3(BJ)": -0.38, "rev-vdW-DF2": -0.43, "RPBE": -0.33, "ωB97M-V on a cluster": -0.39}, "agreement": "The slab's 3 methods with dispersion agree on the sign, and span 0.08 eV, or 17% of r²SCAN+rVV10's value. RPBE, without dispersion, has the same sign as r²SCAN+rVV10.", "zero_point_term_to_add_eV": {"r²SCAN+rVV10": 0.08}}, {"quantity": "desorption energy of what leaves", "definition": "The energy of the products apart less that of the path's end. It includes the surface's relaxation afterwards, and no barrier to it was searched for.", "eV": {"r²SCAN+rVV10": 1.26, "CCSD(T) on a cluster": 1.19, "HSE06-D3(BJ)": 1.21, "rev-vdW-DF2": 1.15, "RPBE": 0.25, "ωB97M-V on a cluster": 1.22}, "agreement": "The slab's 3 methods with dispersion agree on the sign, and span 0.11 eV, or 9% of r²SCAN+rVV10's value. RPBE, without dispersion, has the same sign as r²SCAN+rVV10.", "zero_point_term_to_add_eV": {"r²SCAN+rVV10": -0.11}}], "rate_constants": {"about": "log₁₀ of rates in s⁻¹ over one saddle at one site, by harmonic transition-state theory. Each takes its method's energies, and r²SCAN+rVV10's quantum vibrations of the atoms that the zero-point terms cover, with those under 50 cm⁻¹ raised to that. The spread is that of the methods with dispersion. It isn't the whole error, since tunnelling, other paths, anharmonic motion and the other atoms' entropy are left out. None is given where a barrier is too low for the theory, or from a molecule that the method binds by under 3kT. They haven't been checked against measurements, and aren't rates of growth or etching.", "tables": [{"of": "From the gas over the saddle. It's for a free site and an ideal gas at 1 Torr, and holds while adsorbed molecules mostly desorb again. None is given where they would mostly fill the site.", "rates": [{"celsius": 25, "log10_per_second": {"r²SCAN+rVV10": null, "CCSD(T) on a cluster": -18.3, "HSE06-D3(BJ)": -16.1, "rev-vdW-DF2": -12.4, "RPBE": -23.2, "ωB97M-V on a cluster": -16.7}}, {"celsius": 250, "log10_per_second": {"r²SCAN+rVV10": -7.2, "CCSD(T) on a cluster": -10.2, "HSE06-D3(BJ)": -8.9, "rev-vdW-DF2": -6.8, "RPBE": -13.0, "ωB97M-V on a cluster": -9.3}, "spread_in_decades": 3.4}, {"celsius": 600, "log10_per_second": {"r²SCAN+rVV10": -4.0, "CCSD(T) on a cluster": -5.7, "HSE06-D3(BJ)": -5.0, "rev-vdW-DF2": -3.7, "RPBE": -7.4, "ωB97M-V on a cluster": -5.2}, "spread_in_decades": 2.0}]}, {"of": "From the adsorbed complex over the saddle. The molecule can desorb instead, so this doesn't rank gases by how readily they react.", "rates": [{"celsius": 25, "log10_per_second": {"r²SCAN+rVV10": -13.6, "CCSD(T) on a cluster": -17.1, "HSE06-D3(BJ)": -15.9, "rev-vdW-DF2": -12.2, "RPBE": -16.9, "ωB97M-V on a cluster": -15.8}, "spread_in_decades": 4.9}, {"celsius": 250, "log10_per_second": {"r²SCAN+rVV10": -2.7, "CCSD(T) on a cluster": -4.7, "HSE06-D3(BJ)": -4.0, "rev-vdW-DF2": -1.9, "RPBE": -4.6, "ωB97M-V on a cluster": -4.0}, "spread_in_decades": 2.8}, {"celsius": 600, "log10_per_second": {"r²SCAN+rVV10": 3.0, "CCSD(T) on a cluster": 1.9, "HSE06-D3(BJ)": 2.3, "rev-vdW-DF2": 3.5, "RPBE": 1.9, "ωB97M-V on a cluster": 2.3}, "spread_in_decades": 1.6}]}, {"of": "Backwards from the path's end over the saddle. The molecule can desorb instead, so this doesn't rank gases by how readily they react.", "rates": [{"celsius": 25, "log10_per_second": {"r²SCAN+rVV10": -10.0, "CCSD(T) on a cluster": -13.3, "HSE06-D3(BJ)": -11.6, "rev-vdW-DF2": -8.8, "RPBE": -17.9, "ωB97M-V on a cluster": -12.5}, "spread_in_decades": 4.5}, {"celsius": 250, "log10_per_second": {"r²SCAN+rVV10": -1.1, "CCSD(T) on a cluster": -3.0, "HSE06-D3(BJ)": -2.1, "rev-vdW-DF2": -0.5, "RPBE": -5.6, "ωB97M-V on a cluster": -2.6}, "spread_in_decades": 2.5}, {"celsius": 600, "log10_per_second": {"r²SCAN+rVV10": 3.5, "CCSD(T) on a cluster": 2.4, "HSE06-D3(BJ)": 3.0, "rev-vdW-DF2": 3.9, "RPBE": null, "ωB97M-V on a cluster": 2.7}, "spread_in_decades": 1.5}]}]}, "states": {"about": "All of these are r²SCAN+rVV10's, unless a key names another method. An atom's number is its place in the cell, and a bonded neighbour is any atom within about 1.3 times the sum of the covalent radii, which at a saddle can be a mere contact. Energies count from the surface before the step, with any arriving gas far away. An imaginary wavenumber is from DFT's curvature along a direction that the optimiser's model gave, so its size is roughly a lower limit. Stiff vibrations are the harmonic ones above 1300 cm⁻¹, of the atoms around the reacting bonds alone. A slab's gap and edges are those of the whole thin slab at its k-points, surface states and underside included, so they aren't the material's own. Where a molecule has no bound empty level, its LUMO is a state of its box. The dipole is the whole cell's, and is positive where its positive end is on top. Bader's charges are from VASP's smooth valence density, in basins that critic2 found, and in tests lay up to 0.23 e from those of our DFT code (about 6% of Si's, and 10% of H's). ", "in_order": [{"state": "the surface before the step", "is": "a minimum", "lengths_Å": {"O78–H117": 2.85, "O85–H117": 0.98, "Si81–O78": 1.63}, "stiff_vibrations_per_cm": [3412, 3465, 3592, 3800], "bonded_neighbours_Å": {"O78": "Si54 1.62, Si81 1.63", "Si81": "O113 1.61, O78 1.63, O105 1.64, O116 1.64", "O85": "H117 0.98, Si61 1.61", "H117": "O85 0.98"}, "bader_charges_e": {"O78": -1.64, "Si81": 3.22, "O85": -1.49, "H117": 0.68}, "gap_eV": {"r²SCAN+rVV10": 6.64, "HSE06-D3(BJ)": 7.71}, "band_edges_from_the_vacuum_eV": {"r²SCAN+rVV10": {"highest_filled": -8.26, "lowest_empty": -1.62}, "HSE06-D3(BJ)": {"highest_filled": -9.18, "lowest_empty": -1.47}}, "dipole_e_Å": -0.12, "angles_deg": {"Si81–O78–Si54": 142}}, {"state": "the arriving gas", "is": "a molecule of H₂O", "lengths_Å": {"O119–H120": 0.96}, "stiff_vibrations_per_cm": [1629, 3778, 3882], "bonded_neighbours_Å": {"O119": "H120 0.96, H121 0.96", "H120": "O119 0.96"}, "bader_charges_e": {"O119": -1.25, "H120": 0.62}, "homo_lumo_gap_eV": {"r²SCAN+rVV10": 7.19, "HSE06-D3(BJ)": 7.95}}, {"state": "the adsorbed complex", "is": "a minimum off the path, the lowest that was found with the gas whole, which may lie at another site", "energy_eV": -0.75, "lengths_Å": {"O119–H120": 0.97, "O119–H118": 1.62, "H121–O99": 1.95}, "stiff_vibrations_per_cm": [1653, 3017, 3253, 3483, 3539, 3598, 3751], "bonded_neighbours_Å": {"O99": "H103 0.97, Si75 1.64", "H118": "O116 1.00", "O119": "H120 0.97, H121 0.97", "H120": "O119 0.97", "H121": "O119 0.97"}, "bader_charges_e": {"O99": -1.48, "H118": 0.71, "O119": -1.3, "H120": 0.63, "H121": 0.7, "sum over the atoms from the gas": 0.03}, "gap_eV": {"r²SCAN+rVV10": 6.51, "HSE06-D3(BJ)": 7.62}, "dipole_e_Å": -0.19}, {"state": "the path's start", "is": "a minimum", "energy_eV": -0.58, "lengths_Å": {"Si81–O119": 3.58, "O85–H120": 2.02, "O78–H117": 2.57, "O119–H120": 0.97, "O85–H117": 0.99, "Si81–O78": 1.64}}, {"state": "the saddle", "is": "a saddle", "energy_eV": 0.84, "lengths_Å": {"Si81–O119": 1.73, "O85–H120": 1.02, "O78–H117": 1.27, "O119–H120": 1.59, "O85–H117": 1.17, "Si81–O78": 1.83}, "angles_deg": {"H120–O119–Si81": 93, "O78–Si81–O119": 118, "O119–H120–O85": 152, "H117–O85–H120": 104, "O85–H117–O78": 158, "Si81–O78–H117": 94}, "imaginary_wavenumber_per_cm": 611, "stiff_vibrations_per_cm": [1764, 2746, 3485, 3732, 3786, 3790], "bonded_neighbours_Å": {"O78": "Si54 1.65, Si81 1.83", "Si81": "O105 1.66, O116 1.69, O119 1.73, O113 1.75, O78 1.83", "O85": "H120 1.02, H117 1.17, Si61 1.65", "H117": "O85 1.17", "O119": "H121 0.97, Si81 1.73", "H120": "O85 1.02"}, "bader_charges_e": {"O78": -1.57, "Si81": 3.22, "O85": -1.48, "H117": 0.68, "O119": -1.44, "H120": 0.71}, "gap_eV": {"r²SCAN+rVV10": 5.68, "HSE06-D3(BJ)": 6.78}, "dipole_e_Å": -0.04}, {"state": "the path's end", "is": "a minimum", "energy_eV": -0.46, "lengths_Å": {"Si81–O119": 1.62, "O85–H120": 0.97, "O78–H117": 0.98, "O119–H120": 3.96, "O85–H117": 1.77, "Si81–O78": 3.12}, "stiff_vibrations_per_cm": [3326, 3444, 3641, 3696, 3727, 3862], "bonded_neighbours_Å": {"O78": "H117 0.98, Si54 1.61", "Si81": "O119 1.62, O105 1.63, O113 1.64, O116 1.64", "O85": "H120 0.97, Si61 1.62", "H117": "O78 0.98", "O119": "H121 0.96, Si81 1.62", "H120": "O85 0.97"}, "bader_charges_e": {"O78": -1.53, "Si81": 3.22, "O85": -1.51, "H117": 0.71, "O119": -1.47, "H120": 0.71}, "gap_eV": {"r²SCAN+rVV10": 6.3, "HSE06-D3(BJ)": 7.31}, "dipole_e_Å": 0.35}, {"state": "the surface after the step", "is": "a minimum", "lengths_Å": {"O85–H120": 0.96, "O78–H117": 0.98, "O85–H117": 1.81}, "stiff_vibrations_per_cm": [3535, 3846], "bonded_neighbours_Å": {"O78": "H117 0.98, Si54 1.62", "O85": "H120 0.96, Si61 1.63", "H117": "O78 0.98", "H120": "O85 0.96"}, "bader_charges_e": {"O78": -1.54, "O85": -1.46, "H117": 0.73, "H120": 0.68}, "gap_eV": {"r²SCAN+rVV10": 6.47, "HSE06-D3(BJ)": 7.47}, "band_edges_from_the_vacuum_eV": {"r²SCAN+rVV10": {"highest_filled": -7.79, "lowest_empty": -1.32}, "HSE06-D3(BJ)": {"highest_filled": -8.73, "lowest_empty": -1.26}}, "dipole_e_Å": 0.26}, {"state": "the leaving gas", "is": "a molecule of SiH₄O₄", "lengths_Å": {"Si81–O119": 1.63}, "stiff_vibrations_per_cm": [3854, 3854, 3856, 3857], "bonded_neighbours_Å": {"Si81": "O119 1.63, O105 1.63, O113 1.63, O116 1.63", "O119": "H121 0.96, Si81 1.63"}, "bader_charges_e": {"Si81": 3.23, "O119": -1.46}, "homo_lumo_gap_eV": {"r²SCAN+rVV10": 7.22, "HSE06-D3(BJ)": 7.94}}]}, "structures": {"about": "Positions in Å of the reacting groups and the atoms that hold them, with the vacuum along +z. The minima and saddles are r²SCAN+rVV10's. The slab is periodic in its plane, so two bonded atoms may be printed a cell apart.", "the path's start": "Si54 4.55 0.46 11.36; Si61 9.58 1.35 11.83; O78 5.66 0.61 12.53; Si81 5.89 0.26 14.11; O85 8.63 0.46 12.81; O105 4.48 0.32 14.93; H109 3.91 -0.46 14.73; O113 6.44 -1.28 14.13; H115 7.30 -1.43 14.60; O116 6.85 1.35 14.82; H117 8.09 -0.20 12.31; H118 7.64 1.53 14.30; O119 8.94 -1.37 15.03; H120 9.19 -0.78 14.30; H121 9.07 -0.85 15.83", "the saddle": "Si54 4.70 0.44 11.40; Si61 9.51 1.42 11.83; O78 5.92 0.65 12.49; Si81 5.98 0.30 14.28; O85 8.32 0.65 12.67; O105 4.48 0.27 15.00; H109 3.99 -0.56 14.82; O113 5.91 -1.38 13.77; H115 6.22 -2.01 14.43; O116 6.30 1.92 14.63; H117 7.19 0.67 12.35; H118 5.72 2.60 14.27; O119 7.52 -0.06 14.97; H120 8.29 0.34 13.64; H121 7.76 0.70 15.53", "the path's end": "Si54 4.62 0.48 11.36; Si61 9.52 1.41 11.85; O78 5.77 0.76 12.46; Si81 6.08 -0.47 15.30; O85 8.41 0.67 12.77; O105 4.53 0.05 15.26; H109 3.92 -0.61 14.85; O113 6.32 -1.63 14.17; H115 6.52 -2.54 14.44; O116 7.00 0.87 15.07; H117 6.72 0.59 12.28; H118 6.56 1.50 14.47; O119 6.53 -1.15 16.70; H120 8.36 0.73 13.74; H121 6.55 -0.61 17.49"}, "run_times": ["search for the lowest product with the learned potential PET-MAD and D3(BJ), 4 runs (115 to 121 atoms): 572 to 1,193 s each on 16 vCPUs (AMD EPYC).", "relaxations with the learned potential PET-MAD and D3(BJ) (118 atoms): 1,099 s on 8 vCPUs (AMD EPYC).", "search for the step's paths with the learned potential PET-MAD and D3(BJ) (121 atoms): 5,134 s on 16 vCPUs (AMD EPYC).", "starts for a second search with the learned potential PET-MAD and D3(BJ) (121 atoms): 905 s on 8 vCPUs (AMD EPYC).", "searches for saddles and their ends with a learned potential, and not DFT (121 atoms): 194 s on one shared H100.", "single points on a second search's paths with the learned potential PET-MAD and D3(BJ) (121 atoms): 369 s on 4 vCPUs (AMD EPYC).", "first guesses at the step's saddles with the learned potential PET-MAD and D3(BJ) (121 atoms): 744 s on 16 vCPUs (AMD EPYC).", "relaxations with a learned potential, and not DFT (112 atoms): 23 s on one shared H100.", "checks of the proposed structures with the learned potential PET-MAD and D3(BJ) (121 atoms): 113 s on 8 vCPUs (AMD EPYC).", "single points of a molecule or a capped cluster in HSE06-D3(BJ), ωB97M-V, r²SCAN+rVV10, in a triple-zeta basis, in PySCF, 7 runs (3 to 21 atoms): 12 to 180 s each on 8 vCPUs (AMD EPYC, Intel Xeon).", "CCSD(T) of a molecule or a capped cluster in a triple-zeta basis, with MP2 in a quadruple-zeta one, in PySCF, 4 runs (18 to 21 atoms): 393 to 1,249 s each on 16 vCPUs (AMD EPYC, Intel Xeon).", "CCSD(T) of a molecule or a capped cluster in a triple-zeta basis, with MP2 in a quadruple-zeta one, in PySCF, 3 runs (3 to 12 atoms): 6 to 47 s each on 8 vCPUs (AMD EPYC, Intel Xeon)."]}